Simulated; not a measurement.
{"material": "amorphous In₅₂Sn₄₈ oxide", "nominal_atomic_percent": {"In": 18.98, "O": 63.5, "Sn": 17.52}, "how_its_cells_were_made": "The learned potential PET-MAD-S 1.6 cooled 6 melts of about 100 atoms (starting temperature 3300 to 3900 K) at 74 to 87 K/ps, with its pressure corrected to DFT's, to 45% of their starting temperature, and then to 300 K in a few ps. VASP, in r²SCAN+rVV10 without spin, then relaxed each glass's atoms and volume at 0 K. Springs kept the hot anions from pairing. So fast a quench leaves more disorder than a real glass has, and the composition may really crystallise or unmix.", "cell": "Number 5 of 6. One cell's values scatter about the glass's.", "atoms_in_the_cell": {"In": 18, "O": 61, "Sn": 17}, "structure": {"method": "A learned potential's quench, last relaxed in r²SCAN+rVV10 by our DFT code.", "cubic_cell_side_angstrom": 10.803, "positions_angstrom": {"In": [[5.35, 0.94, 3.18], [4.69, 7.32, 0.04], [8.41, 6.2, 10.42], [6.93, 9.43, 1.28], [3.72, 6.94, 3.25], [9.49, 8.61, 7.59], [5.31, 3.26, 10.37], [0.26, 5.23, 7.93], [0.42, 0.64, 6.89], [8.87, 0.44, 4.11], [2.47, 7.97, 8.36], [2.33, 5.14, 5.68], [4.68, 5.39, 8.06], [3.98, 3.84, 2.48], [6.44, 8.63, 8.25], [9.91, 9.04, 1.96], [1.88, 2.51, 10.02], [8.31, 0.94, 10.06]], "O": [[3.93, 4.05, 6.68], [2.24, 6.05, 7.62], [0.89, 3.77, 6.52], [0.65, 1.06, 8.86], [9.7, 1.6, 5.82], [2.33, 7.04, 4.73], [4.3, 2.54, 4.19], [10.45, 9.74, 5.95], [8.11, 10.27, 8.15], [6.35, 5.34, 6.56], [4.1, 5.06, 10.09], [3.88, 5.03, 4.21], [1.87, 6.13, 2.02], [6.25, 1.26, 10.32], [1.14, 4.4, 9.65], [2.36, 8.97, 6.5], [8.21, 9.21, 3.18], [8.88, 2.24, 0.79], [3.81, 2.07, 9.46], [6.77, 2.75, 6.22], [5.56, 2.77, 1.58], [7.32, 1.24, 2.88], [9.25, 2.9, 3.42], [2.55, 7.28, 10.33], [10.32, 0.31, 2.71], [4.81, 7.36, 8.68], [6.81, 7.33, 0.85], [0.15, 5.21, 4.35], [8.73, 9.99, 0.35], [5.87, 7.17, 3.89], [0.86, 1.28, 0.55], [8.11, 7.92, 5.82], [9.02, 4.62, 6.04], [10.57, 7.75, 3.69], [3.31, 0.91, 2.41], [5.49, 8.84, 6.33], [9.86, 7.02, 0.95], [4.78, 5.78, 1.75], [1.09, 2.43, 3.82], [7.55, 4.78, 1.06], [1.85, 9.96, 3.81], [2.68, 3.55, 0.96], [8.63, 6.03, 3.28], [5.47, 0.41, 7.71], [5.67, 9.36, 10.28], [0.93, 9.26, 1.04], [0.48, 8.98, 8.81], [7.3, 10.73, 5.35], [10.62, 7.02, 6.58], [9.17, 5.03, 8.79], [6.54, 4.25, 3.58], [3.82, 8.36, 1.77], [8.12, 7.58, 8.84], [8.26, 2.21, 8.31], [2.35, 0.96, 6.29], [5.71, 9.72, 2.92], [10.79, 4.15, 1.46], [3.42, 9.91, 8.5], [2.95, 10.53, 0.01], [6.43, 4.43, 9.08], [4.28, 0.04, 4.79]], "Sn": [[9.3, 6.47, 5.11], [3.96, 10.23, 6.6], [2.6, 1.17, 4.32], [6.69, 8.86, 4.63], [7.74, 4.14, 7.59], [10.69, 5.88, 2.41], [10.37, 3.37, 5.04], [5.41, 4.0, 5.3], [7.28, 0.98, 7.03], [6.74, 6.02, 2.48], [10.62, 2.21, 1.97], [2.63, 9.9, 1.91], [1.06, 8.53, 5.07], [7.58, 3.06, 2.14], [2.26, 5.39, 0.18], [1.0, 10.35, 10.16], [4.63, 0.23, 9.67]]}}, "density": {"method": "The volume that VASP's r²SCAN+rVV10 gave after the learned potential's quench.", "known_error": "It was 4% from the measured density (root mean square) in 45 oxide glasses and dense films.", "g_per_cm3": 6.67}, "thermal_conductivity": {"method": "Calculated by the harmonic theory of Allen and Feldman, in r²SCAN+rVV10 without spin, by our plane-wave PAW DFT code. That relaxed the cell's atoms again at its volume, to 0.003 eV/Å, and found its force constants by perturbation theory, at 500 eV and Γ. They were interpolated to 4×4×4 wavevectors, with the long-ranged forces of the Born charges. A mode's diffusivity sums its couplings to the others by the heat flux, and we gave that sum's delta function a Gaussian's standard deviation of 1.1 meV, which is four spacings of the lower half of the modes. The modes have Bose–Einstein statistics, and the structure is frozen at every temperature. Anharmonicity, the long free paths of sound waves, any electrons' heat and a film's interfaces are left out.", "known_error": "It usually reads low, and it failed its check on films. For about 55 bulk oxide glasses at room temperature, it gave a median 0.8 of the measured value, and 0.65 to 1.1 for eight in ten. About a quarter of those were measured as diffusivities, which we multiplied by our own heat capacities. For 19 oxide and nitride films the median was 0.8 too, but that range was 0.5 to 1.6, and it predicted the changes between one laboratory's films no better than assuming none. In–Zn and In–Ga–Zn oxides read 0.45 to 0.75, and no oxide of Hf or Zr could be checked. Other temperatures are nearly unchecked, and the cold values can be much lower still, as Si₃N₄'s was at 100 K.", "at_300_k_w_per_m_k": 0.757, "along_x_y_and_z_at_300_k_w_per_m_k": [0.726, 0.761, 0.784], "by_temperature_w_per_m_k": {"100 K": 0.412, "150 K": 0.545, "200 K": 0.641, "250 K": 0.709, "300 K": 0.757, "400 K": 0.816, "500 K": 0.849, "600 K": 0.868}}, "dielectric_response": {"method": "Perturbation theory in r²SCAN+rVV10 by our DFT code, on a shifted 2×2×2 mesh, with the ions' part from the harmonic modes at Γ. One soft mode can dominate that part in a cell.", "known_error": "These weren't themselves checked against measurements. In 356 oxide cells both constants were a median 2% above those of a method in VASP, whose static constant erred by about 25% against measured oxides. That one was 1.6 to 1.8 times too high for five of nine films with much La or Zr, and only 0.4 to 0.6 of the four highest measured constants, those of Nb₂O₅, SrTa₂O₆, LaLuO₃ and a bismuth borate.", "electronic_dielectric_constant": 4.35, "static_dielectric_constant": 15.0, "mean_born_charges_e": {"In": 3.3, "O": -2.1, "Sn": 4.05}}, "run_times": ["r²SCAN+rVV10 relaxation, perturbation theory with a field and Allen–Feldman sums in our DFT code (96 atoms): 620 s on 16 vCPUs (AMD EPYC)."]}